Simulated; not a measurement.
{"material": "amorphous Zn₇₂Ge₂₈ oxide", "nominal_atomic_percent": {"Ge": 12.28, "O": 56.14, "Zn": 31.58}, "how_its_cells_were_made": "The learned potential PET-MAD-S 1.6 cooled 6 melts of about 98 atoms (starting temperature 3000 to 3500 K) at 66 to 78 K/ps, with its pressure corrected to DFT's, to 45% of their starting temperature, and then to 300 K in a few ps. VASP, in r²SCAN+rVV10 without spin, then relaxed each glass's atoms and volume at 0 K. Springs kept the hot anions from pairing. So fast a quench leaves more disorder than a real glass has, and the composition may really crystallise or unmix.", "cell": "Number 6 of 6. One cell's values scatter about the glass's.", "atoms_in_the_cell": {"Ge": 12, "O": 55, "Zn": 31}, "structure": {"method": "A learned potential's quench, last relaxed in r²SCAN+rVV10 by our DFT code.", "cubic_cell_side_angstrom": 10.728, "positions_angstrom": {"Ge": [[3.18, 1.75, 1.53], [5.52, 8.64, 9.59], [10.67, 3.22, 10.65], [6.35, 8.01, 4.17], [3.87, 9.94, 7.55], [1.75, 8.45, 1.22], [8.74, 1.21, 0.59], [8.93, 4.4, 3.27], [0.74, 5.88, 4.24], [1.8, 5.29, 7.23], [2.33, 1.32, 5.83], [6.35, 5.21, 4.84]], "O": [[8.1, 5.53, 4.51], [1.37, 6.75, 1.01], [0.61, 1.59, 6.08], [0.0, 9.04, 6.61], [9.67, 4.49, 9.87], [5.73, 9.5, 3.53], [3.28, 3.33, 2.29], [5.91, 2.01, 7.98], [9.71, 10.64, 10.68], [6.19, 6.89, 2.82], [7.04, 5.99, 10.3], [4.23, 4.12, 8.93], [3.46, 1.81, 10.52], [5.21, 9.99, 6.41], [8.24, 4.9, 1.78], [0.46, 1.94, 9.54], [2.36, 5.83, 3.68], [5.56, 4.18, 3.71], [3.77, 2.37, 5.61], [4.44, 7.27, 9.42], [0.41, 9.22, 2.07], [1.28, 6.46, 8.49], [3.32, 8.82, 1.84], [0.56, 5.41, 5.96], [4.15, 5.75, 1.06], [5.58, 6.78, 5.28], [1.57, 1.01, 1.54], [10.64, 4.75, 3.2], [9.73, 10.67, 4.03], [8.36, 8.41, 1.97], [3.04, 8.43, 4.62], [2.83, 0.61, 7.39], [4.31, 0.9, 2.59], [1.64, 9.15, 10.29], [9.81, 7.59, 9.88], [8.96, 3.02, 7.31], [1.37, 4.19, 0.22], [7.66, 0.72, 1.86], [8.02, 2.11, 10.03], [8.74, 2.9, 4.08], [8.31, 0.27, 6.91], [10.48, 7.33, 4.34], [7.77, 8.44, 5.14], [9.01, 6.55, 7.49], [6.54, 1.6, 4.8], [5.97, 8.65, 0.54], [4.56, 10.06, 9.17], [9.81, 2.49, 1.27], [5.94, 3.5, 0.37], [3.38, 5.44, 6.53], [1.56, 3.72, 7.93], [6.41, 4.3, 6.33], [6.93, 8.6, 8.54], [2.82, 8.58, 7.39], [2.18, 0.19, 4.48]], "Zn": [[9.61, 8.8, 3.41], [0.28, 6.04, 10.3], [4.64, 3.87, 7.08], [7.53, 6.72, 1.37], [0.08, 2.47, 7.67], [0.7, 0.3, 3.11], [8.1, 1.04, 3.76], [3.55, 6.7, 5.07], [4.67, 7.48, 1.6], [7.13, 9.5, 6.79], [3.73, 9.89, 3.51], [10.53, 7.93, 8.11], [7.74, 2.86, 5.8], [5.09, 5.45, 10.03], [7.81, 1.54, 8.23], [9.64, 8.85, 0.58], [6.78, 9.76, 1.86], [5.21, 2.41, 9.71], [5.08, 4.25, 1.86], [2.59, 3.33, 9.57], [8.02, 7.11, 9.12], [9.07, 7.03, 5.66], [9.1, 4.76, 7.89], [7.72, 4.1, 0.02], [2.61, 7.81, 9.15], [2.4, 5.12, 1.77], [5.49, 1.18, 6.33], [1.0, 0.27, 10.48], [4.88, 2.29, 3.87], [1.64, 8.86, 5.72], [9.99, 0.02, 6.02]]}}, "density": {"method": "The volume that VASP's r²SCAN+rVV10 gave after the learned potential's quench.", "known_error": "It was 4% from the measured density (root mean square) in 45 oxide glasses and dense films.", "g_per_cm3": 5.08}, "thermal_conductivity": {"method": "Calculated by the harmonic theory of Allen and Feldman, in r²SCAN+rVV10 without spin, by our plane-wave PAW DFT code. That relaxed the cell's atoms again at its volume, to 0.003 eV/Å, and found its force constants by perturbation theory, at 500 eV and Γ. They were interpolated to 4×4×4 wavevectors, with the long-ranged forces of the Born charges. A mode's diffusivity sums its couplings to the others by the heat flux, and we gave that sum's delta function a Gaussian's standard deviation of 0.97 meV, which is four spacings of the lower half of the modes. The modes have Bose–Einstein statistics, and the structure is frozen at every temperature. Anharmonicity, the long free paths of sound waves, any electrons' heat and a film's interfaces are left out.", "known_error": "It usually reads low, and it failed its check on films. For about 55 bulk oxide glasses at room temperature, it gave a median 0.8 of the measured value, and 0.65 to 1.1 for eight in ten. About a quarter of those were measured as diffusivities, which we multiplied by our own heat capacities. For 19 oxide and nitride films the median was 0.8 too, but that range was 0.5 to 1.6, and it predicted the changes between one laboratory's films no better than assuming none. In–Zn and In–Ga–Zn oxides read 0.45 to 0.75, and no oxide of Hf or Zr could be checked. Other temperatures are nearly unchecked, and the cold values can be much lower still, as Si₃N₄'s was at 100 K.", "at_300_k_w_per_m_k": 0.692, "along_x_y_and_z_at_300_k_w_per_m_k": [0.685, 0.674, 0.717], "by_temperature_w_per_m_k": {"100 K": 0.444, "150 K": 0.552, "200 K": 0.618, "250 K": 0.662, "300 K": 0.692, "400 K": 0.73, "500 K": 0.75, "600 K": 0.763}}, "dielectric_response": {"method": "Perturbation theory in r²SCAN+rVV10 by our DFT code, on a shifted 2×2×2 mesh, with the ions' part from the harmonic modes at Γ. One soft mode can dominate that part in a cell.", "known_error": "These weren't themselves checked against measurements. In 356 oxide cells both constants were a median 2% above those of a method in VASP, whose static constant erred by about 25% against measured oxides. That one was 1.6 to 1.8 times too high for five of nine films with much La or Zr, and only 0.4 to 0.6 of the four highest measured constants, those of Nb₂O₅, SrTa₂O₆, LaLuO₃ and a bismuth borate.", "electronic_dielectric_constant": 3.66, "static_dielectric_constant": 10.7, "mean_born_charges_e": {"Ge": 3.19, "O": -1.89, "Zn": 2.12}}, "run_times": ["r²SCAN+rVV10 relaxation, perturbation theory with a field and Allen–Feldman sums in our DFT code (98 atoms): 590 s on 16 vCPUs (AMD EPYC)."]}